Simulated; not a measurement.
{"formula": "LaMn2Si3", "space_group": "Cmcm", "property": "magnetic moments under pressure", "method": {"name": "r²SCAN, from cells of slightly less and more volume with the shape and atoms relaxed, at 0 K", "program": "dft", "known_error": "In our tests of r²SCAN on three strongly magnetic metals, the net moment's fall with pressure was within 12% of the measured one in two of them, but three times too small in YFe₂, and in 29 crystals whose d ln m/d ln V was 1 or more, another meta-GGA found no magnetic order in half, and typically differed by a factor of two in the rest."}, "notes": ["r²SCAN can give V, Cr or Mn moments that are too large, or that the real metal lacks, and may then make it far too soft. In one test, on ten metals in which a third or more of the atoms were of those elements and had at least 1 μB, three bulk moduli were 24 to 43% below the measured ones, and the rest within 18%.", "The remaining notes are on the crystal's structure and ground state.", "r²SCAN can give a metal moments that are too large, or that the real one lacks, and can choose the wrong order."], "caution": "Some of these results are doubtful; see the notes after them.", "structure": {"cell": {"a": 9.935, "b": 7.624, "c": 5.121}, "sites": [["La", "4c", 0, 0.1674, 0.25], ["Mn", "8e", 0.3038, 0, 0], ["Si", "4c", 0, 0.5797, 0.25], ["Si", "8g", 0.1949, 0.7761, 0.25]], "relaxed_in": "r²SCAN", "starting_structure": "a calculated one from the Alexandria database"}, "values": {"log_moment_slope_with_log_volume": 1.84, "hydrostatic_bulk_modulus_GPa": 104}, "ground_state": {"method": "r²SCAN", "program": "dft", "energy_above_hull_meV_per_atom": 65, "magnetic_order": "antiferromagnetic"}, "notes_on_the_results": {"notes": ["With 2% less and more volume (steps of 0.02 in ln V), and the shape and atoms relaxed, in the same magnetic order, the pressure changes by +2.18 and −1.97 GPa, which is a bulk modulus of 104 GPa. Each 1% of volume changes a by 0.36%, b by 0.33% and c by 0.31%.", "The integral of the spin density's size, which is 0.93 μB per atom, changes by −3.70% when squeezed and by +3.65% when stretched, so d ln m/d ln V is 1.84.", "Its elastic constants didn't settle whether the structure is mechanically stable, and these results are for it with its symmetry kept."]}, "run_times": {"this_property": ["r²SCAN relaxation in a fixed cell, 6 runs (24 atoms, 240 k-points, spin-polarised): from 44 s (2 steps) to 79 s (4 steps) on 16 vCPUs (AMD EPYC), summing to 5.8 min."]}}